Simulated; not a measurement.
{"formula": "CrV2Te3Se", "space_group": "Cm", "property": "magnetic moments under pressure", "method": {"name": "r²SCAN, from cells of slightly less and more volume with the shape and atoms relaxed, at 0 K", "program": "dft", "known_error": "In our tests of r²SCAN on three strongly magnetic metals, the net moment's fall with pressure was within 12% of the measured one in two of them, but three times too small in YFe₂, and in 29 crystals whose d ln m/d ln V was 1 or more, another meta-GGA found no magnetic order in half, and typically differed by a factor of two in the rest."}, "notes": ["r²SCAN can give V, Cr or Mn moments that are too large, or that the real metal lacks, and may then make it far too soft. In one test, on ten metals in which a third or more of the atoms were of those elements and had at least 1 μB, three bulk moduli were 24 to 43% below the measured ones, and the rest within 18%.", "The values leave out spin–orbit coupling.", "The remaining notes are on the crystal's structure and ground state.", "Without a U, r²SCAN can turn an insulating sulfide or selenide with moments into a metal, as r²SCAN did GaV₄S₈ in our tests, though most such metals had no gap in HSE06 either.", "r²SCAN can give a metal moments that are too large, or that the real one lacks, and can choose the wrong order."], "structure": {"cell": {"a": 13.878, "b": 3.883, "c": 6.907, "beta": 117.93}, "sites": [["Cr", "2a", 0, 0, 0], ["V", "2a", 0.2766, 0, 0.2682], ["V", "2a", 0.5154, 0, 0.5316], ["Te", "2a", 0.1387, 0, 0.8185], ["Te", "2a", 0.3776, 0, 0.7229], ["Te", "2a", 0.6335, 0, 0.2969], ["Se", "2a", 0.8981, 0, 0.2459]], "relaxed_in": "r²SCAN", "starting_structure": "a calculated one, made by putting other elements into a structure from the Materials Project or the Crystallography Open Database and relaxing it with the learned potential PET-OMat"}, "values": {"log_moment_slope_with_log_volume": 0.32, "hydrostatic_bulk_modulus_GPa": 60.5}, "ground_state": {"method": "r²SCAN", "program": "dft", "energy_above_hull_meV_per_atom": 38, "magnetic_order": "ferromagnetic"}, "notes_on_the_results": {"notes": ["With 2% less and more volume (steps of 0.02 in ln V), and the shape and atoms relaxed, in the same magnetic order, the pressure changes by +1.27 and −1.15 GPa, which is a bulk modulus of 60.5 GPa. Each 1% of volume changes a by 0.40%, b by 0.30% and c by 0.34%, and the angles too.", "The integral of the spin density's size, which is 1.38 μB per atom, changes by −0.63% when squeezed and by +0.66% when stretched, so d ln m/d ln V is 0.32. The net moment doesn't change."]}, "run_times": {"this_property": ["r²SCAN relaxation in a fixed cell, 7 runs (7 atoms, 560 k-points, spin-polarised): from 51 s (3 steps) to 2.1 min (4 steps) on 16 vCPUs, summing to 9.6 min."]}}